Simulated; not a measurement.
{"formula": "Co4GeN", "space_group": "C2/c", "property": "a calculation that gave no result", "of": {"calculation": "magnetocrystalline anisotropy", "settings": {"functional": "r2SCAN", "self-consistent": false}}, "method": {"name": "magnetocrystalline anisotropy, for the crystal as relaxed in r²SCAN", "program": "dft"}, "notes": ["The remaining notes are on the crystal's structure and ground state.", "r²SCAN can give a metal moments that are too large, or that the real one lacks, and can choose the wrong order.", "r²SCAN puts the magnetic metals Cr, Fe and Co too low in energy beside many of their compounds, so this crystal's energy above the hull may be too high."], "structure": {"cell": {"a": 11.422, "b": 4.542, "c": 5.108, "beta": 107.6}, "sites": [["Co", "8f", 0.094, 0.0943, 0.9385], ["Co", "8f", 0.1891, 0.4364, 0.6618], ["Ge", "4e", 0, 0.3646, 0.25], ["N", "4c", 0.25, 0.25, 0]], "relaxed_in": "r²SCAN", "starting_structure": "a calculated one from the Alexandria database"}, "ground_state": {"method": "r²SCAN", "program": "dft", "energy_above_hull_meV_per_atom": 173, "magnetic_order": "antiferromagnetic"}, "notes_on_the_results": {"notes": ["The anisotropy is not settled, since the spins' response to spin–orbit coupling comes out unstable. An unstable response may be the method's fault, or the calculated collinear order may be no minimum."]}, "run_times": {"this_calculation": ["r²SCAN single point with force-theorem magnetic anisotropy, stopped by an error, 3 runs (12 atoms, 360 k-points, spin-polarised): 2.4 to 5.0 min each on 16 vCPUs, summing to 10 min."]}}